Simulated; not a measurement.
{"material": "amorphous Zr₇₃Hf₂₇ oxynitride with 49% N", "family": "amorphous high-κ oxides", "design": {"base": "Zr", "second": "Hf", "second_percent": 27, "third": null, "third_percent": 0, "fourth": null, "fourth_percent": 0, "nitrogen": 49}, "nominal_atomic_percent": {"Hf": 10.36, "N": 30.2, "O": 31.43, "Zr": 28.01}, "method": "One cell of this glass, which learned potentials quenched from the melt and DFT then relaxed. One cell's values scatter about the glass's. Springs kept the hot anions from pairing. So fast a quench leaves more disorder than a real glass has, and the composition may really crystallise or unmix. VASP then calculated the cells in r²SCAN+rVV10 at one k-point, without spin. A cell counts as relaxed if no force is over 0.15 eV/Å. A learned potential proposes how the ions follow a strain or a field, and directions in which it slides are pinned. That can leave one cell's modulus a fifth too high. The moduli are Voigt's averages, an upper bound. Neighbours are counted within 1.32 times the cation's usual distance to its three nearest anions, and their means are over the cations. The mean bond length averages each kind of bond's median. The formation energy is from the elements' crystals and molecules, whose runs had their own cutoff and k-meshes, with no correction. The electrons' responses are plain r²SCAN's. The spectrum is of independent electrons on a finer mesh, with the empty bands raised by HSE06's shift. Tauc's line is fitted where α is 30,000 to 200,000 per cm, and no gap is given where it ends well below the cells' lowest transitions. The index is at 633 nm, from ε∞ in a finite field, with that spectrum's dispersion.", "check_against_measurements": {"summary": "Against measurements on dense films and bulk glasses of oxides and oxynitrides, this method's mean error, and its root-mean-square error in a change, were: density 1% low and 5% (45 cases); Young's modulus 18% low and 21% (29 cases); index 1% high and 3% (34 cases); dielectric constant κ 3% low and 37% (76 cases); Tauc gap 13% low and 23% (31 cases, and 1 with no value). Over amorphous materials of all sorts, they were 1% high and 2% for 50 bond lengths, and 1% high and 13% for 53 coordination numbers. No formation energy or thermal conductivity was compared.", "properties": {"density": {"bar": "met", "least_change_taken_as_resolved": "12%"}, "Young's modulus": {"bar": "missed, with an error in a change of 21% (23% among films), against a bar of 11% and 64% for predicting no change", "least_change_taken_as_resolved": "26%"}, "refractive index": {"bar": "missed, with an error in a change of 4.1% among films, against a bar of 3.5% and 19% for predicting no change", "least_change_taken_as_resolved": "7%"}, "dielectric constant κ": {"bar": "missed, with an error in a change of 37% (45% among films), against a bar of 15% and 90% for predicting no change", "least_change_taken_as_resolved": "57%"}, "Tauc gap": {"bar": "missed, with an error in a change of 23%, against a bar of 9% and 39% for predicting no change", "least_change_taken_as_resolved": "26%"}, "mean bond length": {"bar": "missed, with an error in a change of 2.7% among films, against a bar of 2% and 22% for predicting no change", "least_change_taken_as_resolved": "4%"}, "mean coordination number": {"bar": "missed, with an error in a change of 13% (15% among films), against a bar of 10% and 69% for predicting no change", "least_change_taken_as_resolved": "17%"}}}, "known_limit": "In the comparison with measurements, five of nine films with much La or Zr had a calculated κ of 1.6 to 1.8 times the measured one, though two of LaLuO₃ had a third too little. So a rise in κ that comes from adding either may not be real.", "atoms_in_the_cell": {"Hf": 10, "N": 30, "O": 31, "Zr": 28}, "density_g_per_cm3": 6.932, "youngs_modulus_gpa": 174.085, "mean_coordination": 6.211, "mean_bond_length_angstrom": 2.169, "formation_energy_ev_per_atom": -2.688, "bulk_modulus_gpa": 169.197, "shear_modulus_gpa": 65.518, "failures": [], "structure_from_the_learned_potential": {"cubic_cell_side_angstrom": 10.844, "positions_angstrom": {"Hf": [[4.96, 6.329, 3.035], [3.819, 1.289, 4.288], [10.18, 2.701, 3.759], [9.209, 9.974, 2.928], [9.135, 5.626, 10.577], [7.127, 2.016, 3.894], [10.701, 8.574, 0.42], [3.432, 4.421, 6.498], [9.461, 5.231, 6.043], [2.324, 0.804, 1.5]], "N": [[10.625, 6.991, 9.853], [0.097, 8.606, 2.567], [6.792, 3.389, 2.253], [0.031, 6.458, 7.092], [5.06, 0.891, 8.603], [10.5, 4.277, 9.669], [5.031, 3.547, 7.608], [9.463, 4.199, 1.635], [9.264, 6.437, 4.247], [2.747, 6.344, 6.88], [1.423, 5.023, 1.74], [7.378, 8.92, 3.006], [8.807, 1.259, 2.783], [3.979, 1.182, 0.276], [1.858, 9.489, 0.655], [7.855, 4.301, 7.361], [2.955, 10.522, 3.219], [5.535, 0.95, 3.112], [2.128, 9.27, 8.679], [4.068, 5.311, 4.731], [8.37, 3.786, 4.565], [2.581, 2.834, 5.299], [2.393, 1.095, 7.928], [4.359, 8.108, 3.789], [3.232, 2.42, 2.614], [6.543, 6.187, 4.469], [7.418, 6.666, 9.746], [4.883, 3.989, 10.437], [10.212, 9.695, 9.579], [4.792, 8.951, 9.004]], "O": [[5.692, 2.832, 5.177], [0.384, 4.46, 4.224], [9.474, 1.747, 10.374], [10.463, 1.139, 7.904], [5.374, 9.186, 1.075], [9.093, 9.571, 4.914], [0.668, 2.13, 2.343], [9.186, 6.922, 1.353], [7.852, 3.873, 10.083], [8.921, 9.611, 0.918], [8.265, 9.566, 7.773], [1.568, 7.133, 4.144], [4.691, 0.462, 5.979], [2.254, 3.675, 10.398], [6.982, 1.02, 0.141], [6.145, 8.531, 6.212], [10.453, 3.659, 6.953], [6.56, 6.364, 1.736], [8.362, 7.077, 6.839], [7.605, 0.935, 5.617], [5.682, 6.215, 7.422], [2.1, 3.763, 7.912], [3.411, 7.183, 1.378], [10.595, 1.401, 5.258], [7.135, 9.347, 10.011], [2.644, 6.395, 9.699], [1.175, 1.388, 10.76], [4.172, 4.663, 2.156], [7.908, 1.332, 8.139], [0.01, 9.245, 6.784], [3.152, 8.91, 6.089]], "Zr": [[8.536, 10.833, 9.679], [1.02, 0.071, 9.219], [1.058, 5.538, 8.622], [6.415, 4.625, 5.868], [9.862, 8.072, 8.114], [7.769, 7.858, 4.975], [9.272, 0.08, 6.445], [3.137, 5.25, 0.486], [3.682, 10.268, 7.603], [5.41, 10.728, 10.346], [0.009, 6.365, 2.953], [6.074, 1.655, 7.006], [6.619, 8.068, 8.264], [4.946, 2.723, 1.468], [4.453, 7.313, 5.83], [3.719, 2.549, 9.211], [0.519, 3.381, 0.599], [9.198, 3.034, 8.526], [2.321, 8.622, 2.659], [1.434, 7.744, 6.128], [8.235, 2.49, 1.022], [7.316, 8.123, 0.907], [1.163, 2.238, 6.727], [7.947, 5.145, 2.932], [6.29, 4.804, 9.049], [3.114, 8.336, 10.129], [5.418, 9.719, 3.005], [2.484, 4.136, 3.516]]}}, "structure_relaxed_by_dft": {"cubic_cell_side_angstrom": 10.798, "positions_angstrom": {"Hf": [[4.94, 6.261, 2.964], [3.815, 1.277, 4.303], [10.126, 2.721, 3.772], [9.196, 9.952, 2.903], [9.111, 5.608, 10.552], [7.084, 1.981, 3.9], [10.641, 8.528, 0.411], [3.436, 4.389, 6.458], [9.457, 5.252, 6.008], [2.302, 0.802, 1.514]], "N": [[10.594, 6.956, 9.787], [0.105, 8.649, 2.554], [6.75, 3.388, 2.277], [0.038, 6.492, 7.046], [5.041, 0.871, 8.573], [10.463, 4.263, 9.644], [5.043, 3.522, 7.572], [9.408, 4.192, 1.65], [9.211, 6.431, 4.219], [2.739, 6.317, 6.818], [1.378, 5.013, 1.74], [7.361, 8.877, 2.99], [8.798, 1.292, 2.782], [3.913, 1.179, 0.257], [1.868, 9.442, 0.581], [7.838, 4.277, 7.342], [2.963, 10.455, 3.222], [5.515, 0.935, 3.091], [2.08, 9.124, 8.525], [4.083, 5.254, 4.69], [8.305, 3.786, 4.59], [2.536, 2.823, 5.272], [2.384, 1.042, 7.911], [4.313, 8.029, 3.72], [3.249, 2.368, 2.622], [6.493, 6.173, 4.44], [7.441, 6.69, 9.681], [4.862, 3.969, 10.373], [10.153, 9.649, 9.542], [4.743, 8.897, 8.966]], "O": [[5.634, 2.786, 5.154], [0.335, 4.498, 4.267], [9.431, 1.773, 10.368], [10.42, 1.155, 7.914], [5.378, 9.139, 1.099], [9.05, 9.549, 4.876], [0.748, 2.212, 2.431], [9.198, 6.944, 1.336], [7.821, 3.889, 10.056], [8.863, 9.609, 0.902], [8.213, 9.524, 7.741], [1.543, 7.185, 4.15], [4.701, 0.418, 5.956], [2.245, 3.555, 10.425], [6.886, 1.055, 0.186], [6.102, 8.512, 6.166], [10.49, 3.733, 6.987], [6.561, 6.322, 1.691], [8.333, 7.039, 6.787], [7.564, 0.907, 5.601], [5.654, 6.192, 7.395], [2.163, 3.707, 7.924], [3.424, 7.118, 1.314], [10.535, 1.422, 5.27], [7.065, 9.338, 9.953], [2.636, 6.286, 9.598], [1.082, 1.314, 10.779], [4.122, 4.596, 2.127], [7.872, 1.337, 8.136], [10.769, 9.283, 6.762], [3.182, 8.891, 5.998]], "Zr": [[8.487, 0.007, 9.673], [1.042, 10.796, 9.197], [1.03, 5.485, 8.524], [6.416, 4.584, 5.818], [9.796, 8.036, 8.079], [7.738, 7.852, 4.934], [9.257, 0.075, 6.425], [3.094, 5.201, 0.469], [3.688, 10.193, 7.537], [5.347, 10.675, 10.325], [0.016, 6.38, 2.964], [6.073, 1.635, 7.0], [6.585, 8.063, 8.209], [4.937, 2.685, 1.455], [4.441, 7.246, 5.758], [3.712, 2.547, 9.16], [0.474, 3.299, 0.569], [9.162, 3.033, 8.494], [2.348, 8.588, 2.629], [1.448, 7.802, 6.136], [8.161, 2.496, 1.026], [7.276, 8.106, 0.878], [1.158, 2.222, 6.741], [7.911, 5.125, 2.925], [6.269, 4.801, 9.005], [3.073, 8.227, 10.015], [5.411, 9.661, 3.028], [2.424, 4.057, 3.466]]}}, "run_times": ["melt and quench on the learned potential PET-MAD-S 1.6 (with VASP's single points, to correct its pressure), 6 runs (99 to 102 atoms): 6,578 to 12,658 s each on 4 vCPUs (AMD EPYC).", "r²SCAN+rVV10 relaxation in VASP, 6 runs (99 to 102 atoms): 393 to 1,436 s each on 16 vCPUs (AMD EPYC, Intel Xeon).", "r²SCAN response to a field in VASP, 4 runs (99 atoms): 1,795 to 3,531 s each on 16 vCPUs (AMD EPYC, Intel Xeon).", "r²SCAN+rVV10 force constants in VASP, 4 runs (99 atoms): 478 to 1,552 s each on 16 vCPUs (AMD EPYC, Intel Xeon).", "r²SCAN+rVV10 elastic constants in VASP, 6 runs (99 to 102 atoms): 766 to 1,424 s each on 16 vCPUs (AMD EPYC, Intel Xeon).", "HSE06 levels in VASP, 4 runs (99 atoms): 187 to 351 s each on 16 vCPUs (AMD EPYC, Intel Xeon).", "r²SCAN optical spectrum in VASP, 4 runs (99 atoms): 630 to 1,119 s each on 16 vCPUs (AMD EPYC, Intel Xeon)."]}